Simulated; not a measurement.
{"formula": "Zr", "space_group": "P6_3/mmc", "property": "dilute substitutional solute", "of": {"solute": "Ga"}, "method": {"name": "r²SCAN supercell, relaxed in a fixed cell and corrected for its strain", "program": "dft", "known_error": "In pure non-magnetic metals, plain r²SCAN missed 22 measured heats of solution by 0.13 eV on average and up to 0.5, 32 changes of volume by 0.6 Å³ and up to 3.8, with transition metals' the worst, and 18 bindings with a vacancy by 0.07 eV and up to 0.2, and all three heats at saturation were 0.3 to 0.7 eV too high."}, "notes": ["One atom of Ga took the place of one of Zr in a supercell of 48 atoms that repeats every 10.3 Å, and the atoms were relaxed in the fixed cell."], "structure": {"cell": {"a": 3.246, "c": 5.153}, "sites": [["Zr", "2c", "1/3", "2/3", 0.25]], "relaxed_in": "r²SCAN", "starting_structure": "a measured one from the Crystallography Open Database"}, "values": {"replaces": "Zr", "heat_of_solution_from_its_element_eV": -0.93, "heat_of_solution_at_saturation_eV": 0.66, "change_of_volume_Å3_per_solute_atom": -10.9, "strongest_binding_with_a_neighbouring_vacancy_eV": 0.05}, "ground_state": {"method": "r²SCAN", "program": "dft", "energy_above_hull_meV_per_atom": 12, "magnetic_order": "none"}, "notes_on_the_results": {"notes": ["Its heat of solution is −0.93 eV, counted from α-Ga (space group Cmce), so dissolving it gives off heat. At saturation the heat is 0.66 eV, with a chemical potential, counted from the element at 0 K, of −1.59 eV for Ga, in equilibrium with elemental Zr and solid Zr₂Ga from the Materials Project. The higher the heat at saturation, the less dissolves.", "Relaxing moves the nearest atoms: 12 Zr by 0.07 Å inwards. The Ga stays on the site, and as nearest neighbours has 12 Zr at 3.11 to 3.17 Å. By the cell's stress and the host's bulk modulus, each atom of Ga would shrink the crystal by 10.9 Å³, or 46% of a mean atom's volume. For the fixed cell's strain, 0.02 eV has been taken off its energy there. This state has no moments, and no run started with one on the solute.", "Its binding energy with a vacancy of Zr at 3.19 Å is 0.05 eV, so they attract. There the Ga moves 0.05 Å away from the empty site. With other neighbours it is −0.03 eV for Zr at 3.25 Å. Each is counted from the solute and the vacancy in cells of their own, with every cell corrected for its strain. In the cell that gives the binding of 0.05 eV, one Zr lies 5.6 Å away, about as far as the supercell reaches, yet its bond to one Zr, which is 4.5 Å from the defect, goes from 3.25 to 3.14 Å. So the distortion may be that of the defect and its copies together, and a lone one's may differ.", "No site between the atoms was calculated. The cell without a vacancy was relaxed again after the Ga had been pushed 0.3 Å off its place, so that no symmetry could hold it. That gained no more than 0.02 eV. The cells with a vacancy kept their starting symmetry. A lower form may still have been missed. Zero-point motion and the entropy of vibrations are left out.", "The remaining notes are on the crystal's structure and ground state.", "r²SCAN puts another form of this element lower, and its energy above the hull is measured from that."]}, "run_times": {"this_property": ["Choice of a supercell: 3 s on 16 vCPUs (AMD EPYC).", "r²SCAN single point, 3 runs (2 atoms, 3,600 k-points): 5 to 8 s each on 4 vCPUs (AMD EPYC), summing to 20 s.", "r²SCAN single point, 8 runs: from 58 s (48 atoms, 3×3×3 k-mesh, spin-polarised) to 5.7 min (47 atoms, 3×3×3 k-mesh, spin-polarised) on 16 vCPUs, summing to 21 min.", "r²SCAN relaxation in a fixed cell, 9 runs (3×3×3 k-mesh): from 38 s (48 atoms, 4 steps) to 3.1 min (48 atoms, 5 steps) on 16 vCPUs, summing to 11 min.", "Together these used 8.5 vCPU-hours.", "Its runs, timed or not, include those on the perfect crystal, but not any shared ones behind its elements' energies and its competing phases."]}}